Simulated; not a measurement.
{"formula": "C12H11N3O", "space_group": "P2_1", "property": "orbital make-up of the electronic states", "method": {"name": "r²SCAN+rVV10, with Löwdin's projections of the states", "program": "our DFT code", "known_error": "In our tests on 61 crystals, our DFT code and VASP agreed within 0.05 eV on a centre and 1 point on a share nine times in ten, but another choice of orbitals often changes a share by 10 to 60% of itself, and typically moves a centre by 0.1 eV, or by 0.3 for an early metal's d and 0.7 for a metal's p."}, "notes": ["Our DFT code projects the states on free atoms' orbitals, made orthogonal by Löwdin's method, and our own script averages over energy, so counts and shares are approximate.", "A shell's centre is the mean energy of the middle 80% of its filled states, over all its element's atoms, and its marks are the means around their 10% and 90% points. Its count includes its share of the bonds, so a formally empty shell has one too.", "What a shell has below the lowest energy that is counted, as in the 2s bands of N, O and F, is left out, so its count can be short.", "Energies are from the valence-band top, and states are counted down to −12 eV. A shell may have gaps between its marks, so its centre is a mean and needn't be a level. Weight in a distant band can pull a mark far out, and the centre too.", "The shares of the highest filled and the lowest empty state are means over any states that are degenerate with them. Those within 0.3 eV can differ, since a flatter band nearby can outweigh that state.", "The rest of the states lies in shells that aren't named, such as most elements' outer s, or in no orbital, as between the atoms.", "The remaining notes are on the crystal's structure and ground state.", "In a crystal of molecules, the gap in r²SCAN+rVV10 was typically 35 to 45% narrower than by G₀W₀ in our tests."], "values": {"filled_shells": {"C 2p": {"electrons_per_atom": 2.8, "centre_eV": -4.99, "lower_mark_eV": -9.6, "upper_mark_eV": -1.2}, "H 1s": {"electrons_per_atom": 0.6, "centre_eV": -6.25, "lower_mark_eV": -10.0, "upper_mark_eV": -3.5}, "O 2p": {"electrons_per_atom": 4.5, "centre_eV": -3.5, "lower_mark_eV": -8.5, "upper_mark_eV": -1.0}, "N 2p": {"electrons_per_atom": 3.2, "centre_eV": -5.5, "lower_mark_eV": -9.5, "upper_mark_eV": -0.9}}, "shares_within_0.3_eV_of_the_valence_band_top_percent": {"C 2p": 61, "N 2p": 35, "O 2p": 1, "the rest": 2}, "shares_within_0.3_eV_of_the_conduction_band_bottom_percent": {"N 2p": 46, "C 2p": 36, "O 2p": 14, "H 1s": 1, "the rest": 4}, "shares_of_the_highest_filled_state_percent": {"C 2p": 63, "N 2p": 33, "O 2p": 1, "the rest": 2}, "shares_of_the_lowest_empty_state_percent": {"N 2p": 44, "C 2p": 38, "O 2p": 13, "H 1s": 1, "the rest": 4}}, "structure": {"cell": {"a": 8.795, "b": 6.069, "c": 10.172, "beta": 115.34}, "sites": [["C", "2a", 0.1105, 0, 0.1814], ["C", "2a", 0.1209, 0.7905, 0.1297], ["C", "2a", 0.1437, 0.7536, 0.6616], ["C", "2a", 0.1771, 0.5912, 0.5793], ["C", "2a", 0.2122, 0.9642, 0.6718], ["C", "2a", 0.2326, 0.159, 0.2], ["C", "2a", 0.2541, 0.7396, 0.0975], ["C", "2a", 0.2747, 0.6426, 0.5067], ["C", "2a", 0.3145, 0.0112, 0.6023], ["C", "2a", 0.345, 0.8514, 0.5185], ["C", "2a", 0.3652, 0.1083, 0.1671], ["C", "2a", 0.3789, 0.897, 0.1157], ["H", "2a", 0.0262, 0.6687, 0.1184], ["H", "2a", 0.1218, 0.4292, 0.5679], ["H", "2a", 0.1809, 0.0899, 0.7317], ["H", "2a", 0.222, 0.3208, 0.2397], ["H", "2a", 0.264, 0.5761, 0.0586], ["H", "2a", 0.2944, 0.5181, 0.4392], ["H", "2a", 0.3679, 0.1748, 0.6119], ["H", "2a", 0.38, 0.4271, 0.8665], ["H", "2a", 0.4204, 0.8901, 0.4606], ["H", "2a", 0.4607, 0.231, 0.1815], ["H", "2a", 0.4767, 0.1868, 0.9371], ["O", "2a", 0.1386, 0.3984, 0.8138], ["N", "2a", 0.0232, 0.7262, 0.7167], ["N", "2a", 0.0251, 0.5437, 0.7801], ["N", "2a", 0.4916, 0.348, 0.9199]], "relaxed_in": "r²SCAN+rVV10", "starting_structure": "a measured one from the Crystallography Open Database"}, "ground_state": {"method": "r²SCAN+rVV10", "program": "our DFT code", "energy_above_hull_meV_per_atom": 280, "magnetic_order": "none"}, "notes_on_the_results": {"notes": ["The remaining notes are on the crystal's structure and ground state.", "Its volume ends 8% smaller than in the measured structure from which it began. The calculation leaves out thermal and zero-point expansion."]}, "run_times": {"this_property": ["Our DFT code, r²SCAN+rVV10 single point with density of states (54 atoms, 48 k-points, 378-point k-mesh for the density of states): 1.7 min on 16 vCPUs (AMD EPYC)."]}}